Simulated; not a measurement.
{"material": "amorphous SiO₂/largely crystalline HfO₂ with an oxide layer of 75% C and 25% Al", "family": "dipole layers between amorphous silica and largely crystalline hafnia", "design": {"dopant": "C", "codopant": "Al", "share": 25}, "added_cations_1e14_per_cm2": {"Al": 1.81, "C": 5.44}, "method": "Learned potentials made this structure. NEP89 quenched the two films, and PET-MAD relaxed them, and then, with every mass set to 25 u, melted the middle of the stack at 5000 K, held it at 3200 K for 4.5 ps, cooled it to 1400 K in 9 ps and then to 100 K, and relaxed it. r²SCAN at 500 eV (PAW, Γ point, dipole correction) then relaxed it for up to 12 steps, towards 0.12 eV/Å. Atoms tagged 0 stayed where the potentials put them, and those tagged 2 moved as one body. The undoped stacks' and crystalline oxides' values were calculated beforehand in the DFT code, with the same PAW files. A threshold shift is the vacuum step of a blank, which is the same stack with a layer of HfO₂, less this stack's. In trials with C alone, no chain of bonds joined the silica to the hafnia in 12 of 16 cells. The shift of such a cell is that of two separate faces with the oxide between them, and not of a bonded gate stack. About half of the carbon was free CO₂.", "check_against_measurements": "This method missed its check: for six elements, differences between mean shifts were 0.32 V off, where 0.25 was allowed and predicting no change gives 0.44. That supports a large change's direction, and not its size. The other quantities are unchecked. Measured with Al alone, in other stacks: +40 mV for each 10¹⁴/cm² (Suarez-Segovia et al., IEEE Electron Device Letters), and +0.12 V for 0.56 nm of its oxide (Zheng et al., IEEE Transactions on Electron Devices, 2022). No measured shift was compared for C.", "limits": "There is no silicon channel, gate metal or fixed charge, and the layer was put at the interface by hand. The potentials have no explicit long-range electrostatics. PET-MAD's energies favour large dipoles more than r²SCAN's do, so it probably exaggerates differences between layers. The slab's free faces can set its gap. The melt's height is fixed by an assumed volume for each oxide, which the added thickness mostly repeats.", "note": "This is one small glass. Its step scatters from glass to glass by 0.6 to 1.2 V, depending on the layer, so only the mean of many is a prediction. A state's shares are as the DFT code divides it among the atoms, and another division would give other shares.", "zero_of_the_shifts": "The blank only adds HfO₂ to HfO₂, which should shift nothing, yet its vacuum step lies 0.26 ± 0.05 V from that of the stack with no layer, for an unknown cause. So the zero of these shifts is unsure by about that much, and those from the blank were mostly more negative than the measured ones.", "threshold_shift_of_all_cells_V": {"mean": -0.354, "standard_error": 0.119, "cells": 121, "mean_from_the_stack_with_no_layer": -0.088}, "r2SCAN": {"vacuum_step_hafnia_less_silica_eV": -1.767, "slab_gap_eV": 4.236, "highest_filled_state_shares": {"O": 0.96, "Si": 0.04, "Hf": 0.0, "C": 0.0, "Al": 0.0}, "lowest_empty_state_shares": {"O": 0.4, "Si": 0.0, "Hf": 0.6, "C": 0.0, "Al": 0.0}, "threshold_shift_V": 0.622, "largest_force_left_eV_per_angstrom": 0.096, "dopants": {"Al": {"effective_coordination_number": 5.04, "oxygen_bond_angstrom": 1.876, "share_of_its_oxygens_on_Si": 0.0, "share_of_its_oxygens_on_Hf": 0.91}, "C": {"effective_coordination_number": 2.15, "oxygen_bond_angstrom": 1.181, "share_of_its_oxygens_on_Si": 0.0, "share_of_its_oxygens_on_Hf": 0.23}}, "Si_O_Si_bridges": 46, "oxygens_on_one_Si": 4, "O_O_bonds": 0}, "structure_from_the_learned_potentials": {"cell_angstrom": [10.5, 10.5, 30.0], "elements": "O O O O O O O O O Si O O Si Si O Si Si Si O O O O O O O Si O O O O O Si O O O O O O O O O O Si Si Si O Si O O O Si O O O Si Si O O Si Si Si O Si O Si Si O O Si O Si Si O Hf O O Hf Hf Hf O O Hf Hf O O O O Hf O O O O Hf Hf Hf Hf Hf O O O O Hf Hf O O O Hf O Hf O O O Hf Hf O O Hf O O Hf O Hf O O O Hf Hf O O O O O O Hf O O O O O O O O O O O O C O O C Al O C O O C O O O O O O O Al C O C", "tags": "01101110110101000101001000100111001000011100110111111101000100000100111121112212122111121122111111222112222212221121222222121221111122122212111111111111111111111111111", "positions_angstrom": [[2.528, 2.356, 7.876], [2.666, 8.52, 10.953], [9.968, 10.497, 11.111], [9.384, 2.866, 5.603], [2.449, 1.962, 12.35], [0.775, 4.091, 11.799], [9.199, 8.632, 12.941], [5.701, 1.542, 8.261], [4.19, 1.757, 10.355], [1.642, 7.654, 10.053], [9.777, 0.232, 5.873], [1.397, 6.234, 10.765], [1.121, 2.605, 8.65], [8.7, 9.846, 12.002], [4.651, 5.591, 5.334], [5.046, 5.304, 8.488], [5.757, 1.38, 6.649], [9.59, 9.447, 9.888], [10.267, 6.33, 7.689], [5.784, 4.959, 11.958], [6.161, 8.542, 7.991], [0.676, 4.146, 8.494], [4.856, 7.606, 12.246], [8.3, 8.687, 6.322], [2.06, 7.514, 8.474], [2.782, 2.344, 6.258], [4.089, 10.354, 12.245], [6.246, 7.569, 5.548], [6.214, 5.723, 7.456], [8.102, 9.205, 10.586], [0.15, 8.264, 10.05], [0.075, 5.442, 11.277], [2.756, 3.814, 5.57], [6.211, 10.37, 6.174], [6.636, 2.554, 10.78], [10.495, 1.789, 7.809], [9.468, 9.701, 8.328], [2.093, 6.323, 6.164], [4.251, 1.66, 6.035], [5.082, 9.143, 10.172], [1.075, 2.104, 10.176], [6.709, 7.027, 10.449], [6.706, 8.83, 6.494], [8.045, 3.649, 6.19], [4.159, 8.905, 11.481], [4.985, 2.446, 12.74], [3.29, 5.213, 6.152], [7.273, 6.812, 13.036], [10.399, 1.997, 12.797], [4.643, 6.69, 9.218], [3.936, 1.468, 11.942], [5.359, 3.986, 9.301], [7.482, 3.32, 13.173], [9.021, 7.035, 14.989], [1.117, 7.121, 7.203], [6.226, 3.379, 12.166], [1.428, 1.684, 5.609], [7.371, 4.934, 5.362], [9.78, 4.975, 8.455], [1.031, 2.497, 11.764], [6.162, 5.963, 5.851], [6.855, 2.518, 6.213], [9.676, 9.382, 6.757], [8.59, 4.231, 7.63], [10.389, 1.69, 6.177], [5.752, 7.887, 9.414], [3.717, 4.89, 7.682], [0.492, 8.458, 6.512], [6.13, 6.573, 11.922], [9.488, 5.24, 10.042], [5.486, 2.405, 9.618], [8.83, 7.113, 13.39], [3.532, 9.107, 24.666], [3.732, 4.246, 19.146], [6.706, 6.107, 16.398], [4.791, 5.86, 18.707], [1.783, 2.707, 24.236], [1.784, 7.956, 24.234], [0.021, 9.569, 19.079], [7.035, 6.666, 24.603], [1.767, 5.032, 19.401], [3.532, 5.292, 23.136], [5.283, 7.955, 24.235], [0.35, 1.182, 18.799], [3.316, 7.853, 20.259], [2.955, 7.026, 16.325], [5.477, 3.299, 19.594], [0.037, 0.042, 23.135], [5.049, 0.31, 18.964], [8.512, 8.803, 19.828], [0.031, 3.857, 24.66], [5.282, 9.422, 22.847], [1.743, 1.207, 20.468], [5.135, 1.63, 20.48], [5.212, 6.716, 20.422], [8.729, 1.942, 13.783], [9.572, 2.159, 17.501], [7.073, 5.989, 20.88], [0.034, 6.668, 24.602], [3.534, 1.417, 24.609], [1.784, 4.171, 22.844], [6.939, 9.824, 18.955], [8.692, 7.652, 16.865], [8.786, 9.426, 22.843], [1.785, 1.444, 22.654], [8.786, 6.697, 22.648], [8.783, 2.705, 24.229], [0.034, 9.109, 24.66], [9.041, 1.637, 20.474], [7.03, 3.856, 24.656], [5.28, 1.443, 22.648], [7.034, 1.416, 24.599], [8.841, 6.854, 20.327], [1.823, 6.615, 20.59], [5.283, 6.694, 22.651], [0.351, 2.742, 20.826], [5.282, 2.706, 24.23], [8.783, 4.174, 22.841], [8.789, 1.446, 22.647], [0.033, 5.291, 23.134], [1.786, 6.693, 22.651], [7.034, 0.039, 23.134], [0.455, 3.75, 17.822], [3.533, 3.858, 24.662], [0.887, 4.958, 15.026], [7.032, 5.291, 23.134], [3.533, 0.04, 23.14], [10.323, 5.45, 20.927], [8.736, 2.064, 15.736], [10.399, 0.135, 21.022], [3.659, 5.374, 21.032], [3.6, 0.157, 21.074], [1.786, 9.42, 22.842], [8.785, 7.958, 24.231], [7.069, 0.762, 20.831], [3.533, 6.666, 24.606], [0.034, 1.416, 24.606], [5.281, 4.172, 22.84], [4.775, 0.796, 15.433], [7.034, 9.107, 24.659], [3.165, 2.524, 20.162], [5.623, 8.6, 19.919], [7.225, 8.884, 17.259], [3.924, 8.725, 17.561], [9.031, 3.266, 19.224], [7.192, 3.966, 17.126], [4.871, 1.944, 15.558], [10.29, 10.48, 14.812], [2.686, 3.472, 17.421], [3.444, 7.866, 16.936], [3.826, 9.479, 19.652], [8.824, 6.39, 18.406], [0.839, 9.984, 14.761], [2.061, 9.972, 19.256], [0.354, 7.84, 20.088], [1.92, 4.922, 14.496], [9.796, 6.12, 12.524], [1.087, 2.237, 16.423], [7.9, 0.385, 12.909], [2.952, 4.877, 13.977], [1.875, 9.482, 14.729], [8.474, 0.733, 18.611], [4.986, 3.088, 15.699], [0.178, 4.12, 19.701], [1.486, 3.15, 17.192], [10.195, 8.837, 17.301], [6.932, 5.028, 16.771]]}, "structure_after_r2SCAN": {"cell_angstrom": [10.5, 10.5, 30.0], "elements": "O O O O O O O O O Si O O Si Si O Si Si Si O O O O O O O Si O O O O O Si O O O O O O O O O O Si Si Si O Si O O O Si O O O Si Si O O Si Si Si O Si O Si Si O O Si O Si Si O Hf O O Hf Hf Hf O O Hf Hf O O O O Hf O O O O Hf Hf Hf Hf Hf O O O O Hf Hf O O O Hf O Hf O O O Hf Hf O O Hf O O Hf O Hf O O O Hf Hf O O O O O O Hf O O O O O O O O O O O O C O O C Al O C O O C O O O O O O O Al C O C", "tags": "01101110110101000101001000100111001000011100110111111101000100000100111121112212122111121122111111222112222212221121222222121221111122122212111111111111111111111111111", "positions_angstrom": [[2.528, 2.356, 7.876], [2.692, 8.516, 10.954], [9.99, 10.479, 11.095], [9.384, 2.866, 5.603], [2.457, 1.93, 12.358], [0.856, 4.08, 11.764], [9.286, 8.606, 12.944], [5.701, 1.542, 8.261], [4.199, 1.74, 10.356], [1.668, 7.654, 10.05], [9.777, 0.232, 5.873], [1.438, 6.225, 10.743], [1.121, 2.605, 8.65], [8.754, 9.799, 11.998], [4.651, 5.591, 5.334], [5.046, 5.304, 8.488], [5.757, 1.38, 6.649], [9.608, 9.426, 9.882], [10.267, 6.33, 7.689], [5.808, 4.968, 11.943], [6.161, 8.542, 7.991], [0.676, 4.146, 8.494], [4.898, 7.61, 12.238], [8.3, 8.687, 6.322], [2.06, 7.514, 8.474], [2.782, 2.344, 6.258], [4.12, 10.346, 12.252], [6.246, 7.569, 5.548], [6.214, 5.723, 7.456], [8.143, 9.145, 10.6], [0.175, 8.254, 10.052], [0.129, 5.415, 11.244], [2.756, 3.814, 5.57], [6.211, 10.37, 6.174], [6.64, 2.56, 10.766], [10.495, 1.789, 7.809], [9.468, 9.701, 8.328], [2.093, 6.323, 6.164], [4.251, 1.66, 6.035], [5.1, 9.141, 10.168], [1.094, 2.08, 10.165], [6.72, 7.012, 10.415], [6.706, 8.83, 6.494], [8.045, 3.649, 6.19], [4.185, 8.903, 11.479], [4.99, 2.454, 12.724], [3.29, 5.213, 6.152], [7.332, 6.825, 12.982], [10.387, 2.009, 12.74], [4.635, 6.69, 9.219], [3.949, 1.456, 11.941], [5.338, 3.985, 9.307], [7.479, 3.316, 13.152], [9.116, 6.917, 14.917], [1.117, 7.121, 7.203], [6.226, 3.388, 12.146], [1.428, 1.684, 5.609], [7.371, 4.934, 5.362], [9.78, 4.975, 8.455], [1.057, 2.481, 11.745], [6.162, 5.963, 5.851], [6.855, 2.518, 6.213], [9.676, 9.382, 6.757], [8.59, 4.231, 7.63], [10.389, 1.69, 6.177], [5.752, 7.88, 9.404], [3.717, 4.89, 7.682], [0.492, 8.458, 6.512], [6.164, 6.574, 11.899], [9.506, 5.223, 10.044], [5.481, 2.405, 9.612], [8.896, 7.078, 13.334], [3.654, 9.057, 24.462], [3.85, 4.176, 18.943], [6.851, 5.998, 16.322], [4.922, 5.782, 18.507], [1.904, 2.656, 24.032], [1.905, 7.905, 24.029], [0.16, 9.499, 18.883], [7.156, 6.616, 24.398], [1.888, 4.98, 19.196], [3.654, 5.241, 22.931], [5.405, 7.904, 24.03], [0.496, 1.103, 18.573], [3.446, 7.785, 20.055], [3.189, 6.858, 16.165], [5.595, 3.225, 19.387], [0.158, -0.009, 22.931], [5.175, 0.24, 18.761], [8.629, 8.714, 19.615], [0.152, 3.807, 24.455], [5.403, 9.371, 22.642], [1.873, 1.151, 20.254], [5.258, 1.56, 20.277], [5.34, 6.646, 20.222], [8.718, 1.919, 13.703], [9.693, 2.099, 17.332], [7.196, 5.919, 20.692], [0.155, 6.617, 24.398], [3.656, 1.367, 24.404], [1.905, 4.12, 22.64], [7.065, 9.757, 18.758], [8.802, 7.548, 16.76], [8.907, 9.375, 22.638], [1.907, 1.394, 22.45], [8.908, 6.646, 22.444], [8.904, 2.654, 24.024], [0.156, 9.058, 24.456], [9.158, 1.582, 20.289], [7.152, 3.805, 24.451], [5.401, 1.392, 22.444], [7.156, 1.365, 24.395], [8.973, 6.788, 20.157], [1.95, 6.557, 20.384], [5.404, 6.643, 22.446], [0.498, 2.68, 20.599], [5.403, 2.655, 24.025], [8.904, 4.124, 22.637], [8.91, 1.395, 22.442], [0.154, 5.24, 22.93], [1.907, 6.642, 22.446], [7.155, -0.011, 22.929], [0.557, 3.721, 17.608], [3.655, 3.808, 24.457], [1.21, 4.924, 14.82], [7.154, 5.24, 22.929], [3.655, -0.01, 22.935], [10.461, 5.383, 20.742], [8.737, 1.991, 15.641], [10.52, 0.083, 20.816], [3.782, 5.307, 20.826], [3.725, 0.089, 20.868], [1.908, 9.369, 22.638], [8.906, 7.907, 24.026], [7.186, 0.677, 20.647], [3.654, 6.616, 24.401], [0.155, 1.366, 24.401], [5.402, 4.122, 22.635], [4.759, 0.945, 15.368], [7.155, 9.056, 24.455], [3.297, 2.469, 19.984], [5.757, 8.524, 19.719], [7.342, 8.81, 17.076], [4.091, 8.62, 17.376], [9.162, 3.205, 19.045], [7.278, 3.868, 17.134], [4.907, 2.09, 15.476], [10.472, 10.478, 14.742], [2.785, 3.395, 17.232], [3.646, 7.721, 16.777], [3.961, 9.409, 19.447], [8.994, 6.251, 18.265], [1.004, 9.943, 14.728], [2.198, 9.896, 19.055], [0.473, 7.786, 19.931], [2.226, 4.939, 14.253], [9.853, 6.084, 12.487], [1.172, 2.207, 16.204], [7.917, 0.328, 12.885], [3.242, 4.956, 13.696], [2.029, 9.408, 14.719], [8.61, 0.663, 18.451], [5.068, 3.235, 15.596], [0.296, 4.074, 19.491], [1.579, 3.11, 16.981], [10.326, 8.72, 17.133], [7.054, 4.928, 16.746]]}, "run_times": ["melt and quench of 2 cells with the learned potential PET-MAD, 64 runs (167 atoms): 2,160 to 5,905 s each on 4 vCPUs (AMD EPYC, Intel Xeon).", "r²SCAN relaxation, 125 runs (167 atoms): 148 to 845 s each on 16 vCPUs (AMD EPYC, Intel Xeon).", "HSE06 single point, 4 runs (167 atoms): 375 to 515 s each on 16 vCPUs (AMD EPYC)."]}